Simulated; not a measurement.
{"material": "Hf0.5Zr0.5O2 with Ga on 6.25% of the cation sites and compensating vacancies on 1.56% of the O sites, as a (001) film at 0% biaxial strain", "series": ["Hf0.5Zr0.5O2 with 2 X on cation sites and 1 anion vacancy, in a cell of 32 formula units, as a (001) film at 0% strain: the element X changes", "Fluorite oxides with 2 Ga on cation sites and 1 anion vacancy, in a cell of 32 formula units, as a (001) film at 0% strain: the host changes", "Hf0.5Zr0.5O2 with 2n Ga on cation sites and n anion vacancies, in a cell of 32 formula units, as a (001) film at 0% strain: the number n changes", "Hf0.5Zr0.5O2 with 2 Ga on cation sites and 1 anion vacancy, in a cell of 32 formula units, as a (001) film: the strain changes"], "method": "Plane-wave PAW DFT in our DFT code, with static nuclei, in a neutral periodic cell of 32 formula units, Hf15Zr15Ga2O63. Structures were searched with the learned potential PET-MAD, which also proposed the steps, and relaxed on r²SCAN+rVV10's forces at the k-point (¼, ¼, ¼). Values in r²SCAN, PBEsol and LDA are each relaxed again in that functional, on its own lattice, and HSE06's are single points on the r²SCAN+rVV10 structures. Energies, gaps and charges are taken on four k-points that include Γ, after a search for lower electronic states, which also tries spin in the main method, and in the others if the gap is narrow. A gap is between the last filled and the first empty level there, a defect's included. The smooth cutoff is centred at 570 eV, or 510 eV in HSE06. The film is a bulk cell with no surfaces, whose plane is held at this strain from the same composition's stress-free polar phase (positive is tensile). It can stretch and shear out of that plane. The polar phase's long axis is a, its polar and spacer layers alternate along b, and its polar axis is c. Space groups are those of the pure oxides. Each phase was tested for a plateau by relaxing its atoms further, towards 0.001 eV/Å, and then its cell if they moved, and any fall of over 0.5 meV per formula unit was kept. The cations are in one fixed quasi-random arrangement. Coordinations are Hoppe's effective ones, with their weighted bond lengths. PET-MAD tried each compensating vacancy or guest anion on each site in turn, separately in each stress-free phase. The search for the tetragonal phase leans against forms in which Hf and Zr lose their eighth bond, and of two searches for a sevenfold phase, one that keeps it whole is preferred to one that half collapses. Each rival phase is clamped to the same plane, in the lowest of the orientations that fit it best. The polar phase has the film's named orientation, and is listed again in its own lowest one, which is the fair match for its rivals. Lattices are in the first one's axes. The orientations that are tried follow the pure phase's shape and symmetry, so with dopants or vacancies an untried one can lie lower. The other methods keep the main one's orientations, which needn't be their lowest, as the functionals differ in how far they favour a denser one. A phase that wasn't found may last in an orientation that fits less well. Two cells' levels are lined up by the mean electrostatic potential at their O atoms. There is no vibrational, surface or interface energy.", "known_errors": ["The checks against measurements give mean differences, for r²SCAN+rVV10 unless another method is named. Our marks were set beforehand. A value's is in brackets, and changes between compositions or stresses have to be within 50% of their size, with 80% going the right way.", "The polar phase's lattice constants, against measured ones of HfO2 with Ce, Y or Zr and of ZrO2: 0.6% off on 16 values (mark 1%). This met our marks.", "The HSE06 gap, against a film of Hf0.5Zr0.5O2: 6% too high on 1 value (mark 10%). This met our marks.", "The tetragonal phase's energy over the monoclinic's at 0 K, against the heats of that change in hot HfO2 and ZrO2: 28% too high on 2 values (mark 30%); the change is 98% off. This missed our marks.", "Whether the dopants with which one lab found a high remanent polarisation (Y, La, Sr, Ba, Nd, Sm and Er) favour polar over monoclinic HfO2, at 6.25%, more than those with a low one (Al, Ga, In, Mg, Co and Ni): 42 of 42 pairs go the right way. This met our marks. The order within either group wasn't tested.", "Which way HfO2's phases move with more Y, Sr, Ba, Mg or Ce, against experiment: 5 of 6 go the right way. This met our marks. The wrong one is Mg's.", "Other dopants weren't checked, nor the effects of vacancies or strain.", "VASP's r²SCAN+rVV10 differs by 6% on 23 energies (of 36 meV per formula unit on average).", "In undoped crystals, on 33 energies (of 47 meV per formula unit on average), the differences from the RPA are 6% for r²SCAN+rVV10, 33% for r²SCAN, 13% for PBEsol, 35% for LDA and 50% for HSE06.", "A doped cell's stress-free phases are searched twice, the second time harder. So a lower form may remain.", "Another quasi-random arrangement of the dopants changed 84 energies between phases by 24% on average, and 28 meV per formula unit at most."], "doubts": ["Some of these results are doubtful; see the notes after them."], "energy_over_the_polar_phase_meV_per_formula_unit": {"monoclinic (P2₁/c)": {"r²SCAN+rVV10": -25.2, "r²SCAN": -38.1, "PBEsol": -41.8, "LDA": -30.7, "HSE06": -47.3, "methods_agree_on_the_sign": "yes"}, "antipolar orthorhombic (Pbca)": {"r²SCAN+rVV10": -2.1, "r²SCAN": 3.4, "PBEsol": -1.0, "LDA": -3.6, "HSE06": 7.2, "methods_agree_on_the_sign": "no"}, "tetragonal (P4₂/nmc)": {"r²SCAN+rVV10": 16.3, "r²SCAN": 17.1, "PBEsol": 16.2, "LDA": 9.9, "HSE06": 17.4, "methods_agree_on_the_sign": "yes"}, "best-oriented polar": {"r²SCAN+rVV10": 0.0, "r²SCAN": 0.0, "PBEsol": 0.0, "LDA": 0.0, "HSE06": 0.0, "methods_agree_on_the_sign": "too close to tell"}}, "lowest_of_these": {"r²SCAN+rVV10": "monoclinic", "r²SCAN": "monoclinic", "PBEsol": "monoclinic", "LDA": "monoclinic", "HSE06": "monoclinic"}, "changes": {"from": "Hf0.5Zr0.5O2 with Ga on 6.25% of the cation sites and compensating vacancies on 1.56% of the O sites, stress-free", "the monoclinic (P2₁/c) phase's energy over that of the polar phase in the film's named orientation, in meV per formula unit": {"r²SCAN+rVV10": 8.4, "r²SCAN": 12.2, "PBEsol": 8.7, "LDA": 6.6, "HSE06": 14.7, "methods_agree_on_the_sign": "yes"}, "the antipolar orthorhombic (Pbca) phase's energy over that of the polar phase in the film's named orientation, in meV per formula unit": {"r²SCAN+rVV10": 1.2, "r²SCAN": 2.2, "PBEsol": 0.9, "LDA": 0.2, "HSE06": 2.3, "methods_agree_on_the_sign": "too close to tell"}, "the tetragonal (P4₂/nmc) phase's energy over that of the polar phase in the film's named orientation, in meV per formula unit": {"r²SCAN+rVV10": 3.5, "r²SCAN": 2.4, "PBEsol": 3.6, "LDA": 9.5, "HSE06": 1.5, "methods_agree_on_the_sign": "too close to tell", "note": "The other case's record lists a doubt on this."}, "the polar phase's gap, in eV": {"r²SCAN+rVV10": 0.0, "r²SCAN": 0.0, "PBEsol": 0.0, "LDA": 0.01, "HSE06": 0.0, "methods_agree_on_the_sign": "too close to tell"}, "the polar phase's last filled and first empty levels, in eV": {"HSE06": [0.0, 0.0]}}, "phases": {"polar orthorhombic (Pca2₁)": {"search": "PET-MAD relaxed 17 starts, of which 17 kept this phase, and r²SCAN+rVV10 refined 1.", "r²SCAN+rVV10": {"a_b_c_A": [5.243, 5.027, 5.06], "angles_deg": [90.2, 90.2, 90.0], "volume_per_cation_site_A3": 33.34, "by_element": {"Ga": {"coordination": 5.0, "bond_A": 1.965, "bader_charge_e": 2.01}, "Hf": {"coordination": 6.7, "bond_A": 2.128, "bader_charge_e": 2.73}, "Zr": {"coordination": 6.5, "bond_A": 2.136, "bader_charge_e": 2.69}, "O": {"coordination": 3.3, "bond_A": 2.122, "bader_charge_e": -1.35}}, "mean_anion_shifts_from_fluorite_A": {"tetragonal_along_a": 0.351, "polar_along_c": 0.247, "antipolar_along_c": 0.25}, "mean_stress_in_the_plane_GPa": 0.0, "rms_shift_from_the_pure_phase_A": 0.13}, "r²SCAN": {"a_b_c_A": [5.264, 5.038, 5.074], "angles_deg": [90.2, 90.1, 90.0]}, "PBEsol": {"a_b_c_A": [5.235, 5.023, 5.054], "angles_deg": [90.3, 90.2, 90.0]}, "LDA": {"a_b_c_A": [5.185, 4.986, 5.012], "angles_deg": [90.2, 90.3, 90.0]}, "gap_eV": {"r²SCAN+rVV10": 4.02, "r²SCAN": 4.04, "PBEsol": 3.57, "LDA": 3.59, "HSE06": 5.14}, "lowest_sites_found": [{"what": "anion vacancy", "bonded_sites": ["Ga", "Zr", "Zr"], "nearest_dopant_A": 2.1}]}, "monoclinic (P2₁/c)": {"search": "PET-MAD relaxed 20 starts, of which 20 kept this phase, and r²SCAN+rVV10 refined 4.", "r²SCAN+rVV10": {"a_b_c_A": [5.243, 5.027, 5.261], "angles_deg": [98.5, 90.3, 90.0], "volume_per_cation_site_A3": 34.29, "by_element": {"Ga": {"coordination": 5.2, "bond_A": 1.993, "bader_charge_e": 1.99}, "Hf": {"coordination": 6.6, "bond_A": 2.124, "bader_charge_e": 2.72}, "Zr": {"coordination": 6.6, "bond_A": 2.132, "bader_charge_e": 2.68}, "O": {"coordination": 3.4, "bond_A": 2.12, "bader_charge_e": -1.35}}, "mean_stress_in_the_plane_GPa": -0.2}, "r²SCAN": {"a_b_c_A": [5.264, 5.038, 5.29], "angles_deg": [98.7, 90.4, 90.0]}, "PBEsol": {"a_b_c_A": [5.235, 5.023, 5.272], "angles_deg": [98.9, 90.3, 90.0]}, "LDA": {"a_b_c_A": [5.185, 4.986, 5.218], "angles_deg": [98.8, 90.2, 90.0]}, "gap_eV": {"r²SCAN+rVV10": 4.29, "r²SCAN": 4.31, "PBEsol": 3.72, "LDA": 3.73, "HSE06": 5.42}, "last_filled_and_first_empty_levels'_shifts_from_the_polar_phase_eV": {"HSE06": [-0.07, 0.21]}, "lowest_sites_found": [{"what": "anion vacancy", "bonded_sites": ["Ga", "Hf", "Zr"], "nearest_dopant_A": 2.1}]}, "antipolar orthorhombic (Pbca)": {"search": "PET-MAD relaxed 18 starts, of which 17 kept this phase, and r²SCAN+rVV10 refined 2.", "r²SCAN+rVV10": {"a_b_c_A": [5.243, 5.027, 5.006], "angles_deg": [90.3, 90.5, 90.0], "volume_per_cation_site_A3": 32.98, "by_element": {"Ga": {"coordination": 5.1, "bond_A": 1.986, "bader_charge_e": 2.0}, "Hf": {"coordination": 6.8, "bond_A": 2.132, "bader_charge_e": 2.73}, "Zr": {"coordination": 6.7, "bond_A": 2.14, "bader_charge_e": 2.68}, "O": {"coordination": 3.4, "bond_A": 2.125, "bader_charge_e": -1.35}}, "mean_stress_in_the_plane_GPa": -0.6}, "r²SCAN": {"a_b_c_A": [5.264, 5.038, 5.017], "angles_deg": [90.3, 90.5, 90.0]}, "PBEsol": {"a_b_c_A": [5.235, 5.023, 5.002], "angles_deg": [90.2, 90.5, 90.0]}, "LDA": {"a_b_c_A": [5.185, 4.986, 4.965], "angles_deg": [90.2, 90.5, 90.0]}, "gap_eV": {"r²SCAN+rVV10": 4.07, "r²SCAN": 4.14, "PBEsol": 3.6, "LDA": 3.58, "HSE06": 5.22}, "last_filled_and_first_empty_levels'_shifts_from_the_polar_phase_eV": {"HSE06": [0.0, 0.08]}, "lowest_sites_found": [{"what": "anion vacancy", "bonded_sites": ["Ga", "Zr", "Zr"], "nearest_dopant_A": 2.1}]}, "tetragonal (P4₂/nmc)": {"search": "PET-MAD relaxed 25 starts, of which 25 kept this phase, and r²SCAN+rVV10 refined 3.", "r²SCAN+rVV10": {"a_b_c_A": [5.243, 5.027, 5.064], "angles_deg": [88.6, 89.0, 90.0], "volume_per_cation_site_A3": 33.36, "by_element": {"Ga": {"coordination": 4.1, "bond_A": 1.889, "bader_charge_e": 1.99}, "Hf": {"coordination": 6.2, "bond_A": 2.117, "bader_charge_e": 2.73}, "Zr": {"coordination": 6.4, "bond_A": 2.141, "bader_charge_e": 2.69}, "O": {"coordination": 3.1, "bond_A": 2.112, "bader_charge_e": -1.35}}, "mean_stress_in_the_plane_GPa": 0.6, "rms_shift_from_the_pure_phase_A": 0.21, "share_of_Hf_and_Zr_with_eight_bonds_of_those_that_vacancies_allow": 0.65}, "r²SCAN": {"a_b_c_A": [5.264, 5.038, 5.079], "angles_deg": [88.7, 88.8, 90.0]}, "PBEsol": {"a_b_c_A": [5.235, 5.023, 5.058], "angles_deg": [88.4, 88.9, 90.0]}, "LDA": {"a_b_c_A": [5.185, 4.986, 5.013], "angles_deg": [88.7, 89.2, 90.0]}, "gap_eV": {"r²SCAN+rVV10": 4.61, "r²SCAN": 4.65, "PBEsol": 4.1, "LDA": 4.1, "HSE06": 5.76}, "last_filled_and_first_empty_levels'_shifts_from_the_polar_phase_eV": {"HSE06": [-0.12, 0.49]}, "lowest_sites_found": [{"what": "anion vacancy", "bonded_sites": ["Ga", "Hf", "Hf", "Hf"], "nearest_dopant_A": 2.4}]}, "best-oriented polar": {"search": "PET-MAD relaxed 18 starts, of which 18 kept this phase, and r²SCAN+rVV10 refined 2.", "r²SCAN+rVV10": {"a_b_c_A": [5.243, 5.027, 5.06], "angles_deg": [90.2, 90.2, 90.0], "volume_per_cation_site_A3": 33.34, "by_element": {"Ga": {"coordination": 5.0, "bond_A": 1.965, "bader_charge_e": 2.01}, "Hf": {"coordination": 6.7, "bond_A": 2.128, "bader_charge_e": 2.73}, "Zr": {"coordination": 6.5, "bond_A": 2.136, "bader_charge_e": 2.69}, "O": {"coordination": 3.3, "bond_A": 2.122, "bader_charge_e": -1.35}}, "mean_stress_in_the_plane_GPa": 0.0}, "r²SCAN": {"a_b_c_A": [5.264, 5.038, 5.074], "angles_deg": [90.2, 90.1, 90.0]}, "PBEsol": {"a_b_c_A": [5.235, 5.023, 5.054], "angles_deg": [90.3, 90.2, 90.0]}, "LDA": {"a_b_c_A": [5.185, 4.986, 5.012], "angles_deg": [90.2, 90.3, 90.0]}, "gap_eV": {"r²SCAN+rVV10": 4.02, "r²SCAN": 4.04, "PBEsol": 3.57, "LDA": 3.59, "HSE06": 5.14}, "last_filled_and_first_empty_levels'_shifts_from_the_polar_phase_eV": {"HSE06": [0.0, 0.0]}}, "non-polar orthorhombic (Pbcn)": {"not_found": "It wasn't found without stress, so it wasn't tried as a film."}}, "r²SCAN+rVV10_structure_of_the_polar_phase": {"cell_A": [[10.487, 0.0, 0.0], [0.0, 10.054, 0.0], [-0.036, -0.038, 10.12]], "fractional_positions": {"Ga": "0.9996 0.0049 0.0079; 0.2243 0.4950 0.2669", "Hf": "0.0151 0.0081 0.5010; 0.9835 0.2353 0.7572; 0.0133 0.5070 0.5020; 0.9936 0.7439 0.2484; 0.2657 0.2431 0.4988; 0.2628 0.7353 0.4898; 0.4846 0.2487 0.2509; 0.4824 0.2471 0.7511; 0.5232 0.5097 0.9960; 0.5147 0.5089 0.4956; 0.4897 0.7418 0.2501; 0.7307 0.0098 0.7487; 0.7638 0.2423 0.9985; 0.7670 0.2414 0.4996; 0.7706 0.7466 0.9993", "Zr": "0.9868 0.2400 0.2478; 0.0203 0.5077 0.0038; 0.9835 0.7458 0.7496; 0.2347 0.0092 0.2473; 0.2417 0.0125 0.7423; 0.2630 0.2493 0.0113; 0.2327 0.5087 0.7460; 0.2724 0.7261 0.0150; 0.5102 0.0106 0.9975; 0.5149 0.0088 0.4959; 0.4789 0.7424 0.7441; 0.7354 0.0098 0.2452; 0.7399 0.5073 0.2497; 0.7355 0.5105 0.7462; 0.7656 0.7427 0.4964", "O": "0.1366 0.1468 0.1329; 0.1153 0.1419 0.3807; 0.1362 0.1482 0.6306; 0.1051 0.0991 0.8841; 0.0691 0.4054 0.1797; 0.1809 0.4087 0.4334; 0.0631 0.4082 0.6821; 0.1815 0.4060 0.9213; 0.1503 0.6271 0.1381; 0.1111 0.6420 0.3798; 0.1330 0.6444 0.6262; 0.1202 0.6570 0.8836; 0.0836 0.8943 0.1400; 0.1763 0.9025 0.4157; 0.0721 0.9088 0.6763; 0.3861 0.1130 0.1268; 0.3653 0.1063 0.3750; 0.3841 0.1081 0.6253; 0.3558 0.1183 0.8756; 0.3188 0.3532 0.1842; 0.4337 0.3383 0.4320; 0.3171 0.3429 0.6762; 0.4347 0.3446 0.9300; 0.4058 0.6214 0.1123; 0.3605 0.6001 0.3611; 0.3819 0.6070 0.6169; 0.3687 0.6048 0.8711; 0.3258 0.8458 0.1765; 0.4309 0.8372 0.4263; 0.3135 0.8424 0.6655; 0.3934 0.8627 0.9115; 0.6340 0.1462 0.1231; 0.6162 0.1465 0.3733; 0.6340 0.1459 0.6245; 0.6072 0.1438 0.8744; 0.5703 0.4113 0.1768; 0.6825 0.4096 0.4305; 0.5653 0.4128 0.6784; 0.6875 0.4112 0.9255; 0.6476 0.6438 0.1244; 0.6156 0.6424 0.3735; 0.6315 0.6461 0.6219; 0.6151 0.6505 0.8740; 0.5696 0.9074 0.1712; 0.6796 0.9086 0.4236; 0.5636 0.9109 0.6770; 0.6742 0.9073 0.9253; 0.8870 0.1023 0.1173; 0.8656 0.1054 0.3738; 0.8857 0.1055 0.6237; 0.8507 0.1167 0.8678; 0.8187 0.3387 0.1764; 0.9304 0.3416 0.4275; 0.8190 0.3399 0.6793; 0.9383 0.3374 0.9331; 0.8953 0.6121 0.1254; 0.8677 0.6081 0.3744; 0.8826 0.6076 0.6242; 0.8676 0.6103 0.8759; 0.8246 0.8437 0.1769; 0.9327 0.8451 0.4222; 0.8171 0.8445 0.6740; 0.9323 0.8543 0.9223"}}, "notes_on_the_results": {"doubts": ["The cell that is listed as tetragonal is so only on average. It has distorted with the cell's own period, and only 65% of the Hf and Zr that could have eight bonds keep them. An undistorted tetragonal phase would lie higher."]}, "run_times": ["one phase's search with PET-MAD, and its r²SCAN+rVV10 relaxations in our DFT code, 5 runs (95 atoms): 739 to 1,706 s each on 4 vCPUs (AMD EPYC).", "one phase's search with PET-MAD, and its r²SCAN+rVV10 relaxations in our DFT code, 5 runs (95 atoms): 730 to 2,903 s each on 8 vCPUs (AMD EPYC).", "tighter r²SCAN+rVV10 relaxations of the phases in our DFT code, 6 runs (95 atoms): 48 to 123 s each on 8 vCPUs (AMD EPYC, Intel Xeon).", "one phase's r²SCAN+rVV10 relaxations in our DFT code as a clamped film, with starts and steps from PET-MAD, 5 runs (95 atoms): 177 to 598 s each on 8 vCPUs (AMD EPYC, Intel Xeon).", "r²SCAN+rVV10 single points in our DFT code, with a search for lower electronic states and Bader charges (95 atoms): 2,253 s on 8 vCPUs (AMD EPYC 9755).", "the phases, bands and saddle relaxed again in r²SCAN, in our DFT code, with steps from PET-MAD (95 atoms): 6,297 s on 8 vCPUs (Intel Xeon).", "tighter r²SCAN relaxations of the phases in our DFT code (95 atoms): 266 s on 8 vCPUs (AMD EPYC).", "r²SCAN single points in our DFT code, with a search for lower electronic states (95 atoms): 1,382 s on 8 vCPUs (AMD EPYC).", "the phases, bands and saddle relaxed again in PBEsol, in our DFT code, with steps from PET-MAD (95 atoms): 3,506 s on 8 vCPUs (Intel Xeon).", "tighter PBEsol relaxations of the phases in our DFT code (95 atoms): 214 s on 8 vCPUs (AMD EPYC).", "PBEsol single points in our DFT code, with a search for lower electronic states (95 atoms): 183 s on 8 vCPUs (AMD EPYC).", "the phases, bands and saddle relaxed again in LDA, in our DFT code, with steps from PET-MAD (95 atoms): 2,358 s on 8 vCPUs (Intel Xeon).", "tighter LDA relaxations of the phases in our DFT code (95 atoms): 200 s on 8 vCPUs (Intel Xeon).", "LDA single points in our DFT code, with a search for lower electronic states (95 atoms): 434 s on 8 vCPUs (Intel Xeon).", "HSE06 single points in our DFT code, with a search for lower electronic states (95 atoms): 3,113 s on 16 vCPUs (Intel Xeon)."]}